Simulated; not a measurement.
{"formula": "Cu2Au5Zn5", "space_group": "C2/m", "property": "relaxed structure and formation energy", "method": {"name": "r²SCAN", "program": "our DFT code", "known_error": "On alloys and other crystals with few anions or none in our tests, it missed measured formation enthalpies by 0.05 eV per atom and volumes by 1.5% on average. Its competing phases and elements may have used any of our builds. Put on one zero, their energies agreed within 0.13 meV per atom in nine of ten, but about one magnetic run in fifty ended in another state."}, "notes": ["A learned potential took the relaxation's first steps, and DFT finished it. No distortion of lower symmetry was looked for, except any that an order of spins or orbitals brings, so the crystal may be unstable against one.", "The values with spin–orbit coupling rest on a further run, with no atom moved. All the others leave it out. In our tests on six compounds, our DFT code and VASP differed by 0.01 eV per atom on average in the coupling's effect on the formation energy.", "The hull is built from a list of measured and predicted phases of these elements, in the same method. Most of those were relaxed by a learned potential and then loosely by DFT, which in a few left the potential's cell as it was.", "In our tests the cohesive energies of 22 transition metals missed by 0.4 eV per atom on average, and a compound carries its elements' errors in proportion.", "The states at the Fermi level are averaged over about 0.1 eV.", "A label such as Au1 counts that element's sites, in the structure's order.", "The formation energy is relative to fcc Cu, fcc Au and hcp Zn.", "Our list of phases has no other structure of this formula, so none was compared."], "values": {"formation_energy_eV_per_atom": -0.172, "energy_above_hull_meV_per_atom": 24, "cohesive_energy_eV_per_atom": 2.86, "band_gap_eV": 0.0, "states_at_fermi_level_per_eV_per_atom": 0.24, "unenhanced_sommerfeld_coefficient_mJ_per_K2_per_mol_of_atoms": 0.58, "density_g_per_cm3": 13.29, "volume_Å3_per_atom": 14.98, "magnetic_order": "none", "formation_energy_with_spin_orbit_eV_per_atom": -0.183, "band_gap_with_spin_orbit_eV": 0.0, "states_at_fermi_level_with_spin_orbit_per_eV_per_atom": 0.25, "dimensions_of_bonding": 3, "is_polar": false, "nearest_neighbours_Å": {"Cu–Zn": 2.52, "Cu–Au": 2.68, "Au–Zn": 2.69}, "neighbours": {"Cu": "5 Zn at 2.52 to 2.97 Å, 2 Cu at 2.64 Å and 5 Au (2 at 2.68, 1 at 2.75 and 2 at 2.79 Å) [cuboctahedron]", "Au1": "6 Zn (4 at 2.70 and 2 at 2.76 Å), 4 Cu at 2.79 Å and 2 Au at 2.89 Å [cuboctahedron]", "Au2": "3 Cu (2 at 2.68 and 1 at 2.75 Å), 6 Zn (2 at 2.72, 2 at 2.74 and 2 at 2.75 Å) and 3 Au (1 at 2.89, 1 at 2.90 and 1 at 2.93 Å) [cuboctahedron]", "Au3": "7 Zn at 2.69 to 2.81 Å and 4 Au (2 at 2.85, 1 at 2.90 and 1 at 2.93 Å)", "Zn1": "8 Au (4 at 2.69 and 4 at 2.75 Å) and 4 Zn (2 at 2.95 and 2 at 2.99 Å) [cuboctahedron]", "Zn2": "3 Cu (2 at 2.52 and 1 at 2.77 Å), 5 Au (2 at 2.72, 2 at 2.74 and 1 at 2.76 Å) and 3 Zn (2 at 2.76 and 1 at 2.95 Å)", "Zn3": "7 Au at 2.70 to 2.81 Å, 3 Zn (2 at 2.76 and 1 at 2.99 Å) and 2 Cu at 2.95 and 2.97 Å [cuboctahedron]"}, "lowest_mixture_of_other_formulas": [{"formula": "AuZn", "space_group": "P2_13", "share_of_atoms": 0.667, "formation_energy_eV_per_atom": -0.232, "structure_is_by_analogy": true}, {"formula": "Cu2AuZn", "space_group": "P4/mmm", "share_of_atoms": 0.333, "formation_energy_eV_per_atom": -0.124, "structure_is_from": "Alexandria"}], "energy_above_that_mixture_meV_per_atom": 24}, "structure": {"cell": {"a": 12.481, "b": 3.553, "c": 9.272, "beta": 119}, "sites": [["Cu", "4i", 0.3258, 0, 0.9937], ["Au", "2a", 0, 0, 0], ["Au", "4i", 0.0828, 0, 0.7582], ["Au", "4i", 0.1682, 0, 0.5181], ["Zn", "2d", 0, 0.5, 0.5], ["Zn", "4i", 0.2464, 0, 0.2257], ["Zn", "4i", 0.4127, 0, 0.7489]], "relaxed_in": "r²SCAN", "before_relaxation": {"source": "a calculated one from the Alexandria database", "space_group": "C2/m", "cell": {"a": 12.614, "b": 3.757, "c": 9.022, "beta": 118.57}, "sites": [["Cu", "4i", 0.3274, 0, 0.9917], ["Au", "2a", 0, 0, 0], ["Au", "4i", 0.0882, 0, 0.7596], ["Au", "4i", 0.166, 0, 0.5069], ["Zn", "2d", 0, 0.5, 0.5], ["Zn", "4i", 0.246, 0, 0.2311], ["Zn", "4i", 0.4168, 0, 0.7526]]}}, "notes_on_the_results": {"notes": ["The AuZn in the mixture lies 10 meV per atom below a measured form, which is in space group Pm-3m (COD 1510322).", "No lower state came from starting with parallel spins."]}, "run_times": {"relaxation_and_ground_state": ["The learned potential PET-MAD, first guess at the structure, which DFT may not use (12 atoms): 12 s on 4 vCPUs (Intel Xeon).", "Our DFT code, r²SCAN single point, 2 runs (12 atoms): 9 s (200 k-points, light settings) and 22 s (54 k-points, spin-polarised) on 4 vCPUs (AMD EPYC).", "Our DFT code, r²SCAN single point, 3 runs (12 atoms): from 12 s (200 k-points, spin-polarised, light settings) to 19 s (525 k-points) on 16 vCPUs (Intel Xeon), summing to 43 s.", "Our DFT code, r²SCAN relaxation, 2 runs (12 atoms, 7 steps): 24 s (216 k-points) and 38 s (525 k-points) on 16 vCPUs (Intel Xeon).", "Our DFT code, r²SCAN single point with band energies (12 atoms, 288 k-points, bands at 314 k-points): 22 s on 16 vCPUs (AMD EPYC).", "Our DFT code, r²SCAN single point with density of states (12 atoms, 108 k-points, 864-point k-mesh for the density of states): 26 s on 16 vCPUs (Intel Xeon).", "Our DFT code, r²SCAN+SOC single point with density of states (12 atoms, 108 k-points, 864-point k-mesh for the density of states): 60 s on 16 vCPUs (AMD EPYC).", "Together these used 60 vCPU-minutes."]}}